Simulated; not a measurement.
{"formula": "RhIrGe2", "space_group": "P2_1/m", "property": "Bader charges", "method": {"name": "r²SCAN, with Bader's analysis of the density", "program": "our DFT code", "known_error": "In our tests on over 100 crystals, our DFT code's and VASP's mean charges of an element differed by 0.01 e in the median, and by about 0.3 e at most, in perchlorates, where our DFT code's match a calculation with all the electrons."}, "notes": ["A Bader charge is not an oxidation state: in a salt it's usually smaller, and in an alloy it also counts how the atoms share the space.", "Our own script averages the atoms' charges, and gives any maximum of the density on a bond between two like atoms of a non-metal or metalloid to those atoms.", "Electrons between the atoms, as in an electride, count as an atom's unless the density has a maximum there.", "The values leave out spin–orbit coupling."], "values": {"mean_charges_e": {"Rh": -0.37, "Ir": -0.67, "Ge": 0.52}, "mean_basin_volumes_Å3": {"Rh": 16.6, "Ir": 18.6, "Ge": 13.2}}, "structure": {"cell": {"a": 5.612, "b": 3.472, "c": 6.322, "beta": 90.07}, "sites": [["Rh", "2e", 0.004, 0.25, 0.2928], ["Ir", "2e", 0.504, 0.25, 0.2066], ["Ge", "2e", 0.1949, 0.25, 0.9256], ["Ge", "2e", 0.6916, 0.25, 0.5723]], "relaxed_in": "r²SCAN", "starting_structure": "a calculated one from the Open Quantum Materials Database"}, "ground_state": {"method": "r²SCAN", "program": "our DFT code", "energy_above_hull_meV_per_atom": 0, "magnetic_order": "none"}, "run_times": {"this_property": ["Our DFT code, r²SCAN single point with Bader charges (8 atoms, 672 k-points): 15 s on 16 vCPUs (AMD EPYC)."]}}